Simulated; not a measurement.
{"formula": "Ba2GaGeN", "space_group": "P2_1/m", "property": "point defect", "of": {"defect": "Ge on Ga's site"}, "method": {"name": "r²SCAN+rVV10 supercell at one k-point, searched from several starting structures in PBEsol, relaxed in VASP, given its energies by single points in our DFT code, corrected for its size, and set against HSE06's band edges", "program": "VASP 6.6.1 for the supercells' structures, with our DFT code for their energies, our DFT code for the band edges and the permittivity, and pydefect 0.10.1 for the correction", "known_error": "This sort of defect wasn't checked systematically, but donors' levels deeper than 0.1 eV were 0.4 eV from measured ones on average, and anion vacancies' 0.6 eV; formation energies were 0.5 eV off for Schottky and Frenkel pairs, nearly all in halides, and a like calculation of neutral oxygen vacancies was 0.8 eV off; those tests had no host whose gap r²SCAN closes. All those tests but the oxygen vacancies' had VASP's energies for the supercells, and not our DFT code's. The cells weren't relaxed again in our DFT code, which would usually change the energies only slightly."}, "notes": ["Charges from +1 to −1 were calculated, in a supercell of 50 atoms whose images lie 10.6 Å apart. There, at one mean-value k-point, away from Γ, VASP relaxed nine defect structures with PBEsol, and then, with r²SCAN+rVV10, the best at each charge that the defect held. A relaxation stops, often at its first step in the second functional, once it is predicted to gain under 4 meV more in the first or 8 meV in the second, and that gain is counted. One that runs out of steps may have up to 50 meV left. The size correction (after Kumagai and Oba) uses a static permittivity of 16 to 39 by axis, from our DFT code's perturbation theory with r²SCAN. That functional gives this crystal a direct gap of only 0.51 eV, so the permittivity is a rough one, from a coarse k-mesh that avoids the points of high symmetry.", "Only the nearest neighbours are listed, so longer bonds may be left out."], "caution": "Some of these results are doubtful; see the notes after them.", "values": {"host_band_gap_eV": 0.38, "stable_charges": [1, 0], "further_charges_may_be_stable": true, "transition_levels": [{"charges": "+1/0", "above_valence_band_eV": 0.37, "below_conduction_band_eV": 0.01, "kind": "shallow donor"}], "formation_energy_with_fermi_level_at_valence_band_top_eV": {"+1": -0.07, "0": 0.3}, "formation_energy_with_fermi_level_in_mid_gap_eV": 0.12, "growth_for_these_energies": {"favours_the_defect": "most", "chemical_potentials_from_elements_at_0_K_eV": {"Ge": -0.56, "Ga": -0.51}, "in_equilibrium_with": ["N₂ gas at 1000 K and 1 bar", "solid BaGe from the Materials Project"]}, "opposite_growth": {"chemical_potentials_from_elements_at_0_K_eV": {"Ge": -1.24, "Ga": -0.63}, "in_equilibrium_with": ["solid Ba₃Ga₂N₄ from the Materials Project", "solid BaGa₂ from the Materials Project", "solid Ba₆Ga₅N from the Materials Project"], "adds_to_formation_energy_eV": 0.56}}, "structure": {"cell": {"a": 7.246, "b": 4.184, "c": 9.265, "beta": 108.86}, "sites": [["Ba", "2e", 0.1887, 0.25, 0.3819], ["Ba", "2e", 0.2033, 0.25, 0.9609], ["Ga", "2e", 0.5398, 0.25, 0.754], ["Ge", "2e", 0.6575, 0.25, 0.297], ["N", "2e", 0.8146, 0.25, 0.8281]], "relaxed_in": "r²SCAN+rVV10", "starting_structure": "a measured one from the Crystallography Open Database"}, "ground_state": {"method": "r²SCAN+rVV10", "program": "our DFT code", "energy_above_hull_meV_per_atom": 0, "magnetic_order": "none"}, "notes_on_the_results": {"notes": ["Aligned by the mean electrostatic potential, HSE06's valence-band top lies 0.18 eV below r²SCAN+rVV10's, and its conduction-band bottom 0.17 eV above r²SCAN+rVV10's, whose gap is 0.03 eV with the supercell's settings. Since its bands meet or nearly do, r²SCAN+rVV10's edges needn't be the same states as HSE06's, so whatever rests on them is rough. Unless it is said below, a deep level stays put while those edges move, so its depth changes by that edge's shift.", "The formation energies and levels are from single points in our DFT code with r²SCAN+rVV10, at the same k-point, on the structures that VASP relaxed: the perfect cell's and the defect's at a charge of +1. The elements' energies are our DFT code's too, as the chemical potentials are. The structures, the spins, the orbitals that decide which states count and the band masses are VASP's. So are r²SCAN's own gap and band edges above.", "The level (+1/0) is shallow: no deeper state of its electron was found by a search that began in PBEsol, and a hydrogen-like model with a calculated band mass of 0.46 free-electron masses binds it by under 0.01 eV.", "At a charge of +1, it has 1 N at 1.83 Å and 2 Ge at 2.46 Å, where Ga had 1 N at 1.89 Å and 2 Ge at 2.49 Å.", "At a charge of −1 the extra electrons spread widely from each of the search's usual starting structures that settled in PBEsol, whose conduction band lies too low. So three distorted starting structures were relaxed again at a k-point where that band lies 0.33 eV higher. None gave a settled structure with those electrons localised in the gap. A DX centre isn't ruled out.", "N₂ is taken as no richer than at 1000 K and 1 bar, and all else is at 0 K. With the Fermi level less than 0.07 eV above the valence-band top its energy is below zero, so it would form until it had pushed the Fermi level back.", "The remaining notes are on the crystal's structure and ground state.", "In r²SCAN+rVV10, a gap as narrow as this crystal's is often half the real one, or less."]}, "run_times": {"this_property": ["Our DFT code, r²SCAN single point, 2 runs (10 atoms): 8 s (36 k-points) and 14 s (144 k-points) on 4 vCPUs (AMD EPYC).", "Our DFT code, r²SCAN single point with band energies (10 atoms, 96 k-points, bands at 160 k-points): 14 s on 16 vCPUs (AMD EPYC).", "Our DFT code, r²SCAN single point with band energies, 2 runs (10 atoms, 96 k-points): 13 s (bands at 15 k-points) and 14 s (bands at 22 k-points) on 4 vCPUs (AMD EPYC).", "Our DFT code, HSE06 single point with band energies, 4 runs (10 atoms, 70 k-points): from 3.0 min (bands at 2 k-points) to 6.0 min (bands at 14 k-points) on 16 vCPUs (AMD EPYC), summing to 18 min.", "Our DFT code, r²SCAN single point with band energies (10 atoms, 72 k-points, bands at 4 k-points): 13 s on 4 vCPUs (AMD EPYC).", "Our DFT code, r²SCAN DFPT permittivity and Born charges with their ground state (10 atoms, 36 k-points): 2.1 min on 16 vCPUs (AMD EPYC).", "Our DFT code, r²SCAN DFPT Γ-point phonons with their ground state (10 atoms, 36 k-points): 7.4 min on 16 vCPUs (AMD EPYC).", "pydefect, finite-size charge corrections, 8 runs: 2 to 4 s each on 4 vCPUs (AMD EPYC), summing to 18 s.", "Our DFT code, r²SCAN+rVV10 single point, 2 runs (50 atoms, 1 k-point): 38 s (charged cell) and 58 s on 4 vCPUs (Intel Xeon).", "Our DFT code, r²SCAN+rVV10 single point with band energies (10 atoms, 72 k-points, bands at 4 k-points): 21 s on 4 vCPUs (Intel Xeon).", "Its runs, timed or not, include those on the perfect crystal, and any on an element, but not those behind its hull of competing phases."]}}